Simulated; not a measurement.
{"formula": "C17H14FIO2S", "space_group": "P-1", "property": "band gap", "method": {"name": "HSE06, without phonons or spin–orbit coupling, but for the values that name the coupling", "program": "dft", "known_error": ""}, "notes": ["The change that spin–orbit coupling makes to the gap is from HSE06 made self-consistent with it.", "Coordinates of k are in the reciprocal axes of the conventional cell."], "structure": {"cell": {"a": 7.256, "b": 10.214, "c": 10.844, "alpha": 75.82, "beta": 87.45, "gamma": 74.1}, "sites": [["C", "2i", 0.0134, 0.2166, 0.3177], ["C", "2i", 0.0105, 0.768, 0.1767], ["C", "2i", 0.0201, 0.6975, 0.5984], ["C", "2i", 0.0416, 0.0876, 0.7966], ["C", "2i", 0.0567, 0.7258, 0.8063], ["C", "2i", 0.127, 0.5587, 0.6319], ["C", "2i", 0.1637, 0.5853, 0.8446], ["C", "2i", 0.2009, 0.5034, 0.7548], ["C", "2i", 0.2357, 0.5215, 0.9739], ["C", "2i", 0.2588, 0.5702, 0.0786], ["C", "2i", 0.3381, 0.4491, 0.1804], ["C", "2i", 0.3595, 0.3344, 0.1273], ["C", "2i", 0.393, 0.425, 0.3077], ["C", "2i", 0.435, 0.1951, 0.1902], ["C", "2i", 0.445, 0.0799, 0.1258], ["C", "2i", 0.4681, 0.2862, 0.3729], ["C", "2i", 0.4911, 0.1733, 0.3166], ["H", "2i", 0.0252, 0.7906, 0.8741], ["H", "2i", 0.0425, 0.6839, 0.2636], ["H", "2i", 0.0827, 0.005, 0.884], ["H", "2i", 0.0788, 0.9275, 0.2498], ["H", "2i", 0.1002, 0.2478, 0.8789], ["H", "2i", 0.0977, 0.1085, 0.3487], ["H", "2i", 0.162, 0.0767, 0.7326], ["H", "2i", 0.1551, 0.4961, 0.5621], ["H", "2i", 0.2925, 0.3971, 0.7813], ["H", "2i", 0.3015, 0.0683, 0.1136], ["H", "2i", 0.381, 0.5106, 0.3525], ["H", "2i", 0.4499, 0.9332, 0.628], ["H", "2i", 0.4692, 0.021, 0.8193], ["H", "2i", 0.4972, 0.8965, 0.9693], ["O", "2i", 0.2938, 0.3779, 0.004], ["O", "2i", 0.382, 0.7536, 0.1633], ["S", "2i", 0.2249, 0.7468, 0.0818], ["I", "2i", 0.4529, 0.7547, 0.4338], ["F", "2i", 0.0539, 0.2487, 0.5208]], "relaxed_in": "r²SCAN+rVV10", "starting_structure": "a measured one from the Crystallography Open Database"}, "values": {"band_gap_eV": 3.51, "gap_type": "direct", "valence_top_at": "zone-boundary point k = (0.5, 0, −0.5)", "conduction_bottom_at": "zone-boundary point k = (0.5, 0, −0.5)", "least_direct_gap_eV": 3.51, "band_gap_with_spin_orbit_eV": 3.49, "least_direct_gap_with_spin_orbit_eV": 3.49}, "ground_state": {"method": "r²SCAN+rVV10", "program": "dft", "energy_above_hull_meV_per_atom": 224, "band_gap_eV": 2.86, "band_gap_with_spin_orbit_eV": 2.84, "magnetic_order": "none"}, "notes_on_the_results": {"notes": ["The conduction bands are as low at the zone-boundary point k = (0.5, 0, 0), to within 0.01 eV.", "The remaining notes are on the crystal's structure and ground state.", "Its volume ends 5% smaller than in the measured structure from which it began. The calculation leaves out thermal and zero-point expansion."]}, "run_times": {"this_property": ["HSE06 single point with band energies, 2 runs (72 atoms): 37 s (8 k-points, bands at 1 k-point) and 43 s (12 k-points, bands at 6 k-points) on 32 vCPUs (Intel Xeon).", "HSE06+SOC single point with band energies (72 atoms, 8 k-points, bands at 1 k-point): 4.8 min on 32 vCPUs (Intel Xeon).", "Together these used 3.3 vCPU-hours."]}}